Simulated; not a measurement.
{"formula": "ZnWO4", "space_group": "P2/c", "property": "a first look at the mean thermal expansion and, from orthorhombic up, each axis's", "method": {"name": "quasi-harmonic phonons in a learned potential, starting from the crystal as relaxed in r²SCAN", "program": "the learned potential PET-MAD", "settings": {"potential": "PET-MAD"}, "run_in": "PET-MAD", "by_quantity": ["bulk modulus: PET-MAD, Reuss's bound at 300 K, on a structure that the potential relaxed and DFT didn't", "Grüneisen parameter: PET-MAD, quasi-harmonic to first order, on a structure that the potential relaxed and DFT didn't, at 300 K", "heat capacity: PET-MAD, quasi-harmonic to first order, at constant pressure, on a structure that the potential relaxed and DFT didn't, at 300 K", "linear thermal expansion: PET-MAD, quasi-harmonic to first order, on a structure that the potential relaxed and DFT didn't, at 300 K; a mean over directions", "mean linear thermal expansion: PET-MAD, quasi-harmonic to first order, on a structure that the potential relaxed and DFT didn't; a mean over directions"], "in_general": "The potential, not DFT, relaxes the crystal, whose phonons are calculated with it pulled and pushed. Grüneisen's relation gives the expansion, at the volume of 0 K. A potential's phonons can change erratically with strain. Which axis expands most is often wrong. The potential gives the forces and stresses. Our own scripts relax the crystal and take its compliance and force constants by finite differences, phonopy interpolates those, and the scripts sum over the modes.", "caveats": ["This first-order formula was chosen here over the full quasi-harmonic one because it matched measured expansions better, and this crystal may have been among those compared."]}, "values": {"mean_linear_thermal_expansion_at_300_K_by_a_learned_potential_in_10⁻⁶/K": 9.7, "mean_linear_thermal_expansion_from_300_to_1000_K_by_a_learned_potential_in_10⁻⁶/K": 11.0, "mean_Grüneisen_parameter_at_300_K_by_a_learned_potential": 1.45, "thermal_pressure_coefficient_at_300_K_by_a_learned_potential_in_MPa/K": 4.15, "Reuss_bulk_modulus_at_300_K_by_a_learned_potential_in_GPa": "137.6 (and 149.0 at 0 K without vibrations)", "heat_capacity_at_constant_pressure_at_300_K_by_a_learned_potential_in_J/(K·mol_of_atoms)": 19.2, "thermal_expansion_along_a_at_300_K_by_a_learned_potential_in_10⁻⁶/K": null, "thermal_expansion_along_b_at_300_K_by_a_learned_potential_in_10⁻⁶/K": null, "thermal_expansion_along_c_at_300_K_by_a_learned_potential_in_10⁻⁶/K": null}, "structure": {"cell": {"a": 4.675, "b": 5.725, "c": 4.912, "beta": 90.57}, "sites": [["Zn", "2e", 0, 0.1797, 0.25], ["W", "2f", 0.5, 0.683, 0.25], ["O", "4g", 0.2438, 0.124, 0.5969], ["O", "4g", 0.2832, 0.394, 0.0635]], "relaxed_in": "r²SCAN", "starting_structure": "a measured one from the Crystallography Open Database"}, "notes_on_the_results": {"notes": ["Thermal expansion, quasi-harmonic to first order, in the learned potential PET-MAD, which learned r²SCAN. The potential itself relaxed the crystal, to 10.93 Å³ per atom, and every value here is for that structure, which DFT didn't relax. The phonons are on a dense mesh, with the crystal pulled and pushed a little. This tool gives the axes only where the symmetry is clearly orthorhombic or higher. It leaves out electrons, spins, defects, melting and other changes of phase, and any anharmonicity beyond the modes' shift with strain.", "At 300 K the mean linear coefficient is 9.7 × 10⁻⁶/K. The mean coefficient is 5.6 at 100 K, 8.4 at 200 K, 10.4 at 400 K, 10.8 at 500 K, 11.2 at 700 K, 11.4 at 1000 K and 11.5 at 1300 K, and averages 11.0 from 300 to 1000 K. The modes and the stiffness are kept as at 0 K, so a real crystal's coefficient usually rises further when hot.", "At 300 K the coefficient is the mean Grüneisen parameter, 1.45, times the heat capacity, 2.87 J/(K cm³), over three times the bulk modulus, 142.7 GPa by Reuss's bound, all at the volume that zero-point motion gives at 0 K. The first two multiply to the thermal pressure coefficient, by which the pressure rises at fixed volume: 4.15 MPa/K.", "The lowest third of the modes, at 135 cm⁻¹ on average and with 45% of their kinetic energy on Zn, have a Grüneisen parameter of 2.25, and add 6.3 × 10⁻⁶/K to the mean coefficient. For the middle third (310 cm⁻¹, 89% on O) those are 0.77 and 1.9, and for the highest (641 cm⁻¹, 95% on O) 1.02 and 1.5.", "Zero-point motion changes the static crystal's volume by +0.69%, and warming to 300 K by a further +0.57%. That takes the bulk modulus from the static crystal's 149.0 GPa to 137.6. The heat capacity at 300 K is 19.0 J/(K·mol of atoms) at constant volume, and 19.2 at constant pressure."]}, "run_times": {"this_calculation": ["The learned potential PET-MAD, relaxation (12 atoms): 12 s on 4 vCPUs (AMD EPYC).", "The learned potential PET-MAD, relaxation, and quasi-harmonic phonons in supercells (12-atom unit cell): 1.9 min on 4 vCPUs (AMD EPYC).", "Together these used 8.4 vCPU-minutes."]}}